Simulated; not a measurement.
{"formula": "CuSO4·3H2O", "space_group": "Cc", "property": "a calculation that gave no result", "of": {"calculation": "magnetocrystalline anisotropy", "settings": {"functional": "r2SCAN", "self-consistent": false}}, "method": {"name": "magnetocrystalline anisotropy, for the crystal as relaxed in r²SCAN+U (U = 3 eV on Cu)", "program": "dft"}, "notes": ["The remaining notes are on the crystal's structure and ground state.", "In our tests on ten oxides and oxychlorides of divalent Cu, the gap in r²SCAN with a U missed measured ones by 0.4 eV on average, and was from 1.0 too narrow to 0.4 too wide.", "r²SCAN+U can choose the wrong magnetic order, or give one to a crystal that really has none."], "caution": "The crystal's structure or ground state is in some doubt; see the notes after the results.", "structure": {"cell": {"a": 5.518, "b": 13.041, "c": 7.368, "beta": 95.93}, "sites": [["Cu", "4a", 0, 0.1343, 0], ["H", "4a", 0.0585, 0.333, 0.5277], ["H", "4a", 0.0837, 0.1029, 0.3503], ["H", "4a", 0.1974, 0.3101, 0.723], ["H", "4a", 0.2371, 0.1969, 0.2868], ["H", "4a", 0.3461, 0.0829, 0.7903], ["H", "4a", 0.381, 0.0288, 0.9837], ["S", "4a", 0.2399, 0.3864, 0.0827], ["O", "4a", 0.0208, 0.4454, 0.1172], ["O", "4a", 0.1713, 0.1297, 0.2504], ["O", "4a", 0.179, 0.3039, 0.9492], ["O", "4a", 0.211, 0.3065, 0.5905], ["O", "4a", 0.3121, 0.0909, 0.9182], ["O", "4a", 0.3373, 0.3343, 0.2566], ["O", "4a", 0.4258, 0.4551, 0.0181]], "relaxed_in": "r²SCAN+U (U = 3 eV on Cu)", "starting_structure": "a measured one from the Crystallography Open Database"}, "ground_state": {"method": "r²SCAN+U", "program": "dft", "energy_above_hull_meV_per_atom": 0, "magnetic_order": "ferromagnetic", "kind_of_order_is_decided_in_this_method": false}, "notes_on_the_results": {"notes": ["The anisotropy is not settled, since second variation couldn't be solved, and self-consistent runs alone aren't made for an order of so low a symmetry. The finest k-mesh has 45 points, with a smearing of 0.05 eV.", "The remaining notes are on the crystal's structure and ground state.", "The magnetic order is undecided, since the lowest states are too close to rank with confidence.", "The gap depends on the order: in r²SCAN+U and on the same k-points, another state, with opposed spins and no net moment, has a gap that is 0.11 eV wider."]}, "run_times": {"this_calculation": ["r²SCAN single point with force-theorem magnetic anisotropy, stopped by an error (30 atoms, 45 k-points, spin-polarised): 55 s on 16 vCPUs (AMD EPYC).", "r²SCAN single point (30 atoms, 45 k-points, spin-polarised): 29 s on 16 vCPUs (AMD EPYC).", "pymatgen, Ewald sums of magnetic dipoles: 1 s on 4 vCPUs (AMD EPYC).", "Together these used 22 vCPU-minutes."]}}